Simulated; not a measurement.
{"formula": "PbCd2Cl6", "space_group": "P-31m", "property": "band gap under pressure", "method": {"name": "r²SCAN+rVV10, from cells of slightly less and more volume with the shape and atoms relaxed, at 0 K", "program": "dft", "known_error": "In our tests of r²SCAN on nine mostly stiff crystals without moments, the gap's dE/d ln V was on average 1.0 eV from the measured one and its dE/dP 7 meV per GPa, though a soft crystal's error per GPa can be many times that."}, "notes": ["The slopes leave out spin–orbit coupling, which can change them.", "The remaining notes are on the crystal's structure and ground state.", "Without spin–orbit coupling, the gap in r²SCAN+rVV10 of a halide of Tl or Pb is typically about 10% too narrow.", "With spin–orbit coupling a gap in r²SCAN+rVV10 is usually too narrow, so it needn't be nearer the real one than the gap without."], "caution": "Some of these results are doubtful; see the notes after them.", "values": {"gap_slope_with_pressure_meV_per_GPa": 14.0, "gap_slope_with_log_volume_eV": -0.55, "least_direct_gap_slope_with_log_volume_eV": -0.65, "hydrostatic_bulk_modulus_GPa": 39.4}, "structure": {"cell": {"a": 6.725, "c": 6.178}, "sites": [["Pb", "1a", 0, 0, 0], ["Cd", "2d", "1/3", "2/3", 0.5], ["Cl", "6k", 0.3577, 0, 0.26]], "relaxed_in": "r²SCAN+rVV10", "starting_structure": "a calculated one from the Alexandria database"}, "ground_state": {"method": "r²SCAN+rVV10", "program": "dft", "energy_above_hull_meV_per_atom": 25, "band_gap_eV": 3.9, "band_gap_with_spin_orbit_eV": 3.31, "magnetic_order": "none"}, "notes_on_the_results": {"notes": ["With 2% less and more volume (steps of 0.02 in ln V), and the shape and atoms relaxed, the pressure changes by +0.82 and −0.76 GPa, which is a bulk modulus of 39.4 GPa. Each 1% of volume changes a by 0.22% and c by 0.57%.", "The r²SCAN+rVV10 gap changes by +12 meV when squeezed and by −10 meV when stretched, so dE/d ln V is −0.55 eV and dE/dP is 14.0 meV per GPa.", "The least direct gap changes by +14 meV when squeezed and by −12 meV when stretched, so its dE/d ln V is −0.65 eV and its dE/dP is 16.4 meV per GPa.", "A slope of under 1 eV in the volume is within the method's error, so even its sign is unsure."]}, "run_times": {"this_property": ["r²SCAN+rVV10 relaxation in a fixed cell, 5 runs (9 atoms, 192 k-points): from 6 s (2 steps) to 14 s (4 steps) on 16 vCPUs, summing to 58 s.", "r²SCAN+rVV10 single point with band energies, 3 runs (9 atoms, 4×4×4 k-mesh): from 9 s to 10 s (both of those: bands at 23 k-points) on 4 vCPUs (Intel Xeon), summing to 28 s.", "Together these used 17 vCPU-minutes."]}}